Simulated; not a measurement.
{"material": "amorphous In₅₄Sn₂₅Zn₂₁ oxide", "nominal_atomic_percent": {"In": 21.43, "O": 60.32, "Sn": 9.92, "Zn": 8.33}, "how_its_cells_were_made": "The learned potential PET-MAD-S 1.6 cooled 6 melts of about 101 atoms (starting temperature 3300 to 4200 K) at 82 to 230 K/ps, with its pressure corrected to DFT's, to 45% of their starting temperature, and then to 300 K in a few ps. VASP, in r²SCAN+rVV10 without spin, then relaxed each glass's atoms and volume at 0 K. Springs kept the hot anions from pairing. So fast a quench leaves more disorder than a real glass has, and the composition may really crystallise or unmix.", "cell": "Number 2 of 6. One cell's values scatter about the glass's.", "atoms_in_the_cell": {"In": 22, "O": 62, "Sn": 10, "Zn": 9}, "structure": {"method": "A learned potential's quench, last relaxed in r²SCAN+rVV10 by our DFT code.", "cubic_cell_side_angstrom": 10.969, "positions_angstrom": {"In": [[9.26, 0.42, 1.43], [8.21, 2.49, 9.71], [2.86, 8.13, 5.82], [10.02, 7.83, 0.78], [10.01, 1.65, 4.13], [1.51, 7.94, 8.88], [3.63, 1.12, 5.32], [1.44, 6.65, 2.88], [7.92, 8.07, 8.85], [5.04, 1.34, 0.2], [1.97, 10.32, 0.19], [1.71, 4.92, 7.47], [4.73, 4.7, 9.1], [9.41, 10.19, 6.65], [10.41, 2.75, 7.35], [7.87, 5.14, 7.3], [0.94, 9.78, 3.88], [7.14, 2.66, 5.69], [6.91, 9.39, 1.0], [10.29, 10.39, 9.58], [8.91, 8.83, 3.67], [1.08, 2.02, 10.12]], "O": [[10.17, 10.74, 3.28], [9.94, 1.13, 6.11], [9.27, 4.14, 8.55], [9.6, 2.47, 2.24], [3.13, 8.92, 7.83], [5.54, 2.86, 1.6], [5.75, 1.09, 5.9], [6.16, 8.46, 7.62], [0.59, 4.01, 5.94], [0.63, 8.71, 10.61], [7.69, 10.3, 2.68], [9.0, 6.77, 10.15], [7.33, 2.11, 7.79], [0.1, 4.76, 3.36], [6.65, 5.46, 8.93], [8.46, 10.02, 8.48], [8.71, 7.03, 7.13], [2.53, 5.63, 4.49], [3.56, 4.3, 10.79], [3.5, 8.92, 10.7], [6.24, 4.51, 6.04], [7.71, 1.83, 3.91], [4.14, 6.81, 9.5], [7.42, 7.19, 4.46], [5.23, 8.05, 2.18], [1.27, 3.1, 8.37], [10.93, 9.09, 7.91], [4.06, 0.78, 3.38], [1.13, 5.92, 9.3], [8.06, 7.64, 1.88], [6.25, 8.23, 10.35], [2.22, 10.32, 2.24], [7.55, 1.32, 0.4], [2.62, 8.31, 3.74], [5.86, 5.76, 0.93], [8.95, 9.61, 0.22], [3.01, 6.22, 1.47], [5.23, 5.16, 3.42], [8.4, 4.02, 0.32], [1.39, 6.97, 6.81], [5.3, 10.8, 9.3], [0.1, 6.03, 1.09], [10.87, 8.12, 2.75], [4.69, 7.09, 5.66], [8.9, 3.84, 5.89], [2.56, 3.56, 2.39], [5.34, 2.62, 9.47], [1.43, 0.07, 9.2], [2.2, 10.29, 5.59], [5.17, 10.53, 1.28], [8.34, 4.95, 2.85], [10.37, 8.87, 5.24], [1.18, 1.83, 3.97], [0.3, 3.76, 0.05], [7.75, 9.74, 5.4], [5.18, 9.65, 4.58], [0.11, 0.51, 0.43], [3.74, 4.93, 7.29], [2.86, 1.35, 0.35], [3.56, 3.24, 5.06], [9.98, 1.52, 9.1], [3.54, 1.16, 7.38]], "Sn": [[1.73, 3.75, 4.28], [4.26, 4.36, 1.73], [10.03, 4.31, 1.56], [5.46, 1.28, 7.95], [6.28, 8.34, 5.64], [4.11, 9.75, 2.86], [4.43, 5.08, 5.36], [6.8, 6.32, 2.75], [4.44, 7.26, 0.47], [4.76, 8.86, 9.02]], "Zn": [[2.15, 10.75, 7.51], [7.43, 2.68, 2.02], [10.51, 7.54, 6.66], [2.51, 1.52, 2.33], [7.46, 5.59, 10.66], [6.69, 0.12, 4.22], [9.47, 4.81, 4.44], [1.8, 5.12, 0.04], [10.29, 5.26, 9.7]]}}, "density": {"method": "The volume that VASP's r²SCAN+rVV10 gave after the learned potential's quench.", "known_error": "It was 4% from the measured density (root mean square) in 45 oxide glasses and dense films.", "g_per_cm3": 6.66}, "thermal_conductivity": {"method": "Calculated by the harmonic theory of Allen and Feldman, in r²SCAN+rVV10 without spin, by our plane-wave PAW DFT code. That relaxed the cell's atoms again at its volume, to 0.003 eV/Å, and found its force constants by perturbation theory, at 500 eV and Γ. They were interpolated to 4×4×4 wavevectors, with the long-ranged forces of the Born charges. A mode's diffusivity sums its couplings to the others by the heat flux, and we gave that sum's delta function a Gaussian's standard deviation of 0.95 meV, which is four spacings of the lower half of the modes. The modes have Bose–Einstein statistics, and the structure is frozen at every temperature. Anharmonicity, the long free paths of sound waves, any electrons' heat and a film's interfaces are left out.", "known_error": "It usually reads low, and it failed its check on films. For about 55 bulk oxide glasses at room temperature, it gave a median 0.8 of the measured value, and 0.65 to 1.1 for eight in ten. About a quarter of those were measured as diffusivities, which we multiplied by our own heat capacities. For 19 oxide and nitride films the median was 0.8 too, but that range was 0.5 to 1.6, and it predicted the changes between one laboratory's films no better than assuming none. In–Zn and In–Ga–Zn oxides read 0.45 to 0.75, and no oxide of Hf or Zr could be checked. Other temperatures are nearly unchecked, and the cold values can be much lower still, as Si₃N₄'s was at 100 K.", "at_300_k_w_per_m_k": 0.845, "along_x_y_and_z_at_300_k_w_per_m_k": [0.811, 0.806, 0.918], "by_temperature_w_per_m_k": {"100 K": 0.478, "150 K": 0.627, "200 K": 0.728, "250 K": 0.797, "300 K": 0.845, "400 K": 0.902, "500 K": 0.933, "600 K": 0.951}}, "dielectric_response": {"method": "Perturbation theory in r²SCAN+rVV10 by our DFT code, on a shifted 2×2×2 mesh, with the ions' part from the harmonic modes at Γ. One soft mode can dominate that part in a cell.", "known_error": "These weren't themselves checked against measurements. In 356 oxide cells both constants were a median 2% above those of a method in VASP, whose static constant erred by about 25% against measured oxides. That one was 1.6 to 1.8 times too high for five of nine films with much La or Zr, and only 0.4 to 0.6 of the four highest measured constants, those of Nb₂O₅, SrTa₂O₆, LaLuO₃ and a bismuth borate.", "electronic_dielectric_constant": 4.45, "static_dielectric_constant": 14.3, "mean_born_charges_e": {"In": 3.29, "O": -2.13, "Sn": 4.02, "Zn": 2.17}}, "notes_on_the_results": {"remarks": ["3 of the 6 melts showed Bragg peaks at first, and ended amorphous only when cooled again, faster."]}, "run_times": ["r²SCAN+rVV10 relaxation, perturbation theory with a field and Allen–Feldman sums in our DFT code (103 atoms): 739 s on 16 vCPUs (AMD EPYC)."]}